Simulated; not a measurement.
{"formula": "Sc6NiAg2", "space_group": "Amm2", "property": "orbital make-up of the electronic states", "method": {"name": "r²SCAN, with Löwdin's projections of the states", "program": "our DFT code", "known_error": "In our tests on 61 crystals, our DFT code and VASP agreed within 0.05 eV on a centre and 1 point on a share nine times in ten, but another choice of orbitals often changes a share by 10 to 60% of itself, and typically moves a centre by 0.1 eV, or by 0.3 for an early metal's d and 0.7 for a metal's p."}, "notes": ["Our DFT code projects the states on free atoms' orbitals, made orthogonal by Löwdin's method, and our own script averages over energy, so counts and shares are approximate.", "A shell's centre is the mean energy of the middle 80% of its filled states, over all its element's atoms, and its marks are the means around their 10% and 90% points. Its count includes its share of the bonds, so a formally empty shell has one too.", "Energies are from the Fermi level, and states are counted down to −12 eV, or −17 for Sc 3d. A shell may have gaps between its marks, so its centre is a mean and needn't be a level. Weight in a distant band can pull a mark far out, and the centre too.", "Densities of states are of both spins, and are converged to about 5%, except beside narrow peaks and in dips. Those at the Fermi level are averaged over about 0.1 eV, so beside a steep edge they take in its tail.", "The rest of the states lies in shells that aren't named, such as most elements' outer s, or in no orbital, as between the atoms. Most metals' empty p shells aren't projected on, so their neighbours' counts and shares take in part of that weight.", "The d shell of Sc is wide enough to take in part of the neighbours' states, so its weight in the filled states and at the Fermi level can be too high.", "The remaining notes are on the crystal's structure and ground state.", "r²SCAN can give a metal moments that are too large, or that the real one lacks, and can choose the wrong order."], "values": {"filled_shells": {"Sc 3d": {"electrons_per_atom": 1.8, "centre_eV": -1.26, "lower_mark_eV": -3.7, "upper_mark_eV": -0.2}, "Ni 3d": {"electrons_per_atom": 8.8, "centre_eV": -2.41, "lower_mark_eV": -2.8, "upper_mark_eV": -1.7}, "Ag 4d": {"electrons_per_atom": 9.7, "centre_eV": -5.26, "lower_mark_eV": -5.5, "upper_mark_eV": -4.9}}, "states_at_the_fermi_level_per_eV_per_atom": 1.02, "mean_states_per_eV_per_atom_in_ranges_from_the_fermi_level": {"−1.5 to 0 eV": 0.77, "−0.3 to 0 eV": 1.14, "0 to 0.3 eV": 1.04, "0 to 1.5 eV": 1.21}, "shares_at_the_fermi_level_percent": {"Sc 3d": 74, "Ni 3d": 3, "Ag 4d": 1, "the rest": 22}, "states_at_the_fermi_level_per_eV_per_atom_of_its_element": {"Sc 3d": 1.13, "Ni 3d": 0.26, "Ag 4d": 0.055}}, "structure": {"cell": {"a": 3.444, "b": 14.379, "c": 7.654}, "sites": [["Sc", "2a", 0, 0, 0], ["Sc", "2b", 0.5, 0, 0.366], ["Sc", "4d", 0, 0.1941, 0.3798], ["Sc", "4e", 0.5, 0.1245, 0.7147], ["Ni", "2a", 0, 0, 0.6234], ["Ag", "4e", 0.5, 0.1676, 0.0831]], "relaxed_in": "r²SCAN", "starting_structure": "a calculated one from the Alexandria database"}, "ground_state": {"method": "r²SCAN", "program": "our DFT code", "energy_above_hull_meV_per_atom": 68, "magnetic_order": "ferromagnetic"}, "notes_on_the_results": {"notes": ["Within 1.5 eV of the Fermi level the density of states, per eV and atom and averaged over about 0.1 eV, is highest (1.55) at +0.90 eV. Within 1.5 eV of the Fermi level it is lowest (0.44) at −1.00 eV."]}, "run_times": {"this_property": ["Our DFT code, r²SCAN single point with density of states (9 atoms, 360 k-points, 1,900-point k-mesh for the density of states, spin-polarised): 95 s on 16 vCPUs (AMD EPYC)."]}}